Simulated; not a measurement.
{"formula": "WMo3", "space_group": "Immm", "property": "orbital make-up of the electronic states", "method": {"name": "r²SCAN, with Löwdin's projections of the states", "program": "our DFT code", "known_error": "In our tests on 61 crystals, our DFT code and VASP agreed within 0.05 eV on a centre and 1 point on a share nine times in ten, but another choice of orbitals often changes a share by 10 to 60% of itself, and typically moves a centre by 0.1 eV, or by 0.3 for an early metal's d and 0.7 for a metal's p."}, "notes": ["Our DFT code projects the states on free atoms' orbitals, made orthogonal by Löwdin's method, and our own script averages over energy, so counts and shares are approximate.", "A shell's centre is the mean energy of the middle 80% of its filled states, over all its element's atoms, and its marks are the means around their 10% and 90% points. Its count includes its share of the bonds, so a formally empty shell has one too.", "Energies are from the Fermi level, and states are counted down to −17 eV. A shell may have gaps between its marks, so its centre is a mean and needn't be a level. Weight in a distant band can pull a mark far out, and the centre too.", "Densities of states are of both spins, and are converged to about 5%, except beside narrow peaks and in dips. Those at the Fermi level are averaged over about 0.1 eV, so beside a steep edge they take in its tail.", "The rest of the states lies in shells that aren't named, such as most elements' outer s, or in no orbital, as between the atoms. Most metals' empty p shells aren't projected on, so their neighbours' counts and shares take in part of that weight.", "These states are calculated without spin–orbit coupling, which would split W 5d."], "values": {"filled_shells": {"W 5d": {"electrons_per_atom": 4.8, "centre_eV": -3.09, "lower_mark_eV": -4.9, "upper_mark_eV": -1.2}, "Mo 4d": {"electrons_per_atom": 5.2, "centre_eV": -3.02, "lower_mark_eV": -5.0, "upper_mark_eV": -1.2}}, "states_at_the_fermi_level_per_eV_per_atom": 0.5, "mean_states_per_eV_per_atom_in_ranges_from_the_fermi_level": {"−1.5 to 0 eV": 0.53, "−0.3 to 0 eV": 0.48, "0 to 0.3 eV": 0.58, "0 to 1.5 eV": 0.87}, "shares_at_the_fermi_level_percent": {"Mo 4d": 70, "W 5d": 17, "the rest": 13}, "states_at_the_fermi_level_per_eV_per_atom_of_its_element": {"W 5d": 0.34, "Mo 4d": 0.46}}, "structure": {"cell": {"a": 3.155, "b": 4.463, "c": 8.927}, "sites": [["W", "2a", 0, 0, 0], ["Mo", "2c", 0.5, 0.5, 0], ["Mo", "4j", 0.5, 0, 0.25]], "relaxed_in": "r²SCAN", "starting_structure": "a calculated one from the Alexandria database"}, "ground_state": {"method": "r²SCAN", "program": "our DFT code", "energy_above_hull_meV_per_atom": 2, "magnetic_order": "none"}, "notes_on_the_results": {"notes": ["Within 1.5 eV of the Fermi level the density of states, per eV and atom and averaged over about 0.1 eV, is highest (1.20) at +1.45 eV. Within 1.5 eV of the Fermi level it is lowest (0.41) at −0.60 eV."]}, "run_times": {"this_property": ["Our DFT code, r²SCAN single point with density of states (4 atoms, 12×12×12 k-mesh, 22×22×22 k-mesh for the density of states): 16 s on 16 vCPUs (AMD EPYC)."]}}